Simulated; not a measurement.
{"material": "amorphous SiO₂/largely crystalline HfO₂ with an oxide layer of 75% Gd and 25% Ra", "family": "dipole layers between amorphous silica and largely crystalline hafnia", "design": {"dopant": "Gd", "codopant": "Ra", "share": 25}, "added_cations_1e14_per_cm2": {"Gd": 5.44, "Ra": 1.81}, "method": "Learned potentials made this structure. NEP89 quenched the two films, and PET-MAD relaxed them, and then, with every mass set to 25 u, melted the middle of the stack at 5000 K, held it at 3200 K for 4.5 ps, cooled it to 1400 K in 9 ps and then to 100 K, and relaxed it. r²SCAN in VASP at 420 eV (PAW, Γ point, dipole correction) then relaxed it for up to 12 steps, towards 0.12 eV/Å. Atoms tagged 0 stayed where the potentials put them, and those tagged 2 moved as one body. A threshold shift is the vacuum step of a blank, which is the same stack with a layer of HfO₂, less this stack's. The learned potential is poor for open 4f shells, so it melted Y in place of Gd, and only the DFT relaxation tells the two apart. There Gd is trivalent, with its 4f electrons held in the core, so their levels are left out of the gap. Our DFT code has no PAW file of Eu, Gd or Yb with 4f in the core, so VASP calculated these cells. The undoped ones are our DFT code's.", "check_against_measurements": "This method missed its check: for six elements, differences between mean shifts were 0.32 V off, where 0.25 was allowed and predicting no change gives 0.44. That supports a large change's direction, and not its size. The other quantities are unchecked. Measured with Gd alone, in other stacks: about −0.35 V from a cap of unknown dose, though +0.11 V without the gate's silicon overlayer (Caraveo-Frescas et al., Applied Physics Letters, 2012). No measured shift was compared for Ra.", "limits": "There is no silicon channel, gate metal or fixed charge, and the layer was put at the interface by hand. The potentials have no explicit long-range electrostatics. PET-MAD's energies favour large dipoles more than r²SCAN's do, so it probably exaggerates differences between layers. The slab's free faces can set its gap. The melt's height is fixed by an assumed volume for each oxide, which the added thickness mostly repeats.", "note": "This is one small glass. Its step scatters from glass to glass by 0.6 to 1.2 V, depending on the layer, so only the mean of many is a prediction. A state's shares are of its weight inside VASP's PAW spheres, and another division would give other shares.", "zero_of_the_shifts": "The blank only adds HfO₂ to HfO₂, which should shift nothing, yet its vacuum step lies 0.26 ± 0.05 V from that of the stack with no layer, for an unknown cause. So the zero of these shifts is unsure by about that much, and those from the blank were mostly more negative than the measured ones.", "threshold_shift_of_all_cells_V": {"mean": -0.665, "standard_error": 0.073, "cells": 128, "mean_from_the_stack_with_no_layer": -0.4}, "r2SCAN": {"vacuum_step_hafnia_less_silica_eV": 0.035, "slab_gap_eV": 3.826, "highest_filled_state_shares": {"O": 0.95, "Si": 0.0, "Hf": 0.05, "Gd": 0.0, "Ra": 0.0}, "lowest_empty_state_shares": {"O": 0.44, "Si": 0.19, "Hf": 0.1, "Gd": 0.27, "Ra": 0.01}, "threshold_shift_V": -1.893, "largest_force_left_eV_per_angstrom": 0.213, "dopants": {"Gd": {"effective_coordination_number": 4.93, "oxygen_bond_angstrom": 2.253, "share_of_its_oxygens_on_Si": 0.41, "share_of_its_oxygens_on_Hf": 0.59}, "Ra": {"effective_coordination_number": 6.46, "oxygen_bond_angstrom": 2.8, "share_of_its_oxygens_on_Si": 0.29, "share_of_its_oxygens_on_Hf": 0.71}}, "Si_O_Si_bridges": 42, "oxygens_on_one_Si": 12, "O_O_bonds": 0}, "structure_from_the_learned_potentials": {"cell_angstrom": [10.5, 10.5, 30.0], "elements": "O O Si O Si O O O O O Si Si O O O O O O O Si O O Si O O O O O Si O O O O Si O Si O Si O O Si O O O Si O O O Si O Si Si Si Si Si O O O O O O O O O Si Si Si Si O Si O Si Hf O O O Hf Hf O O O O O O Hf Hf O O O O O O O O O O O O O O O Hf Hf O O Hf Hf O O Hf Hf O O O Hf O O Hf Hf Hf O Hf O O O O O Hf O O Hf Hf O Hf O O O O Hf Hf O O Hf Hf O Gd O Gd Ra Gd O O O Gd O Ra Gd O O O O O Gd", "tags": "0001001101111000001110110011010100000101011001001011111111001111100000001122122121212221211112212222221121111222212211221121211222112111121211121111111111111111111", "positions_angstrom": [[3.497, 2.172, 6.47], [4.709, 10.22, 8.797], [0.591, 2.062, 8.832], [7.533, 2.595, 9.701], [2.102, 1.363, 6.48], [1.678, 7.81, 5.372], [0.821, 2.185, 10.421], [6.267, 4.723, 18.709], [9.574, 1.588, 8.488], [8.86, 0.319, 10.548], [6.608, 3.933, 9.987], [8.775, 5.424, 11.722], [5.442, 3.49, 11.005], [1.025, 2.388, 5.814], [9.637, 4.157, 6.563], [4.038, 8.484, 6.024], [7.383, 0.137, 8.439], [5.687, 0.768, 6.63], [4.324, 6.006, 10.736], [3.201, 6.334, 14.645], [4.25, 6.358, 15.912], [10.448, 8.305, 9.105], [4.563, 1.031, 9.795], [9.851, 6.003, 10.633], [1.365, 6.654, 7.752], [8.922, 6.267, 8.183], [8.235, 7.963, 10.268], [2.339, 7.808, 10.034], [2.509, 8.99, 6.13], [0.946, 0.153, 11.918], [2.26, 10.498, 5.605], [3.212, 1.195, 10.696], [4.19, 7.248, 8.4], [8.236, 1.189, 9.307], [9.948, 6.637, 5.837], [6.011, 10.142, 7.771], [7.526, 5.428, 6.143], [3.9, 7.327, 9.98], [5.747, 3.474, 6.544], [9.796, 2.814, 14.792], [4.978, 2.168, 7.084], [8.305, 6.792, 12.579], [9.249, 4.19, 12.65], [4.911, 2.234, 8.727], [9.001, 5.64, 6.691], [9.441, 9.231, 12.467], [5.216, 6.1, 6.505], [1.629, 1.094, 8.028], [8.794, 2.812, 13.501], [0.963, 3.523, 8.192], [4.654, 0.064, 14.438], [9.391, 7.104, 9.469], [5.467, 9.662, 11.671], [1.827, 1.538, 11.526], [8.276, 8.274, 11.861], [6.008, 5.259, 13.905], [4.619, 1.661, 14.239], [7.215, 2.652, 13.716], [6.573, 4.87, 8.597], [2.074, 9.091, 7.682], [4.541, 9.895, 12.936], [5.714, 0.569, 10.907], [9.345, 1.474, 12.753], [4.835, 8.462, 10.784], [9.785, 0.236, 11.862], [6.244, 4.941, 6.99], [4.938, 7.596, 7.032], [1.471, 7.997, 8.678], [6.199, 8.6, 7.304], [1.042, 6.544, 6.153], [1.518, 5.007, 5.87], [0.704, 3.779, 6.589], [9.926, 9.166, 20.525], [7.662, 4.068, 16.075], [6.392, 6.464, 22.813], [9.892, 3.941, 22.623], [6.312, 3.828, 20.506], [8.141, 5.348, 23.105], [8.137, 9.228, 24.559], [9.831, 10.286, 18.846], [6.391, 3.939, 22.621], [7.977, 5.235, 20.852], [2.891, 6.463, 22.814], [7.982, 2.631, 20.18], [4.64, 5.349, 23.105], [1.14, 0.101, 23.091], [8.144, 6.789, 24.625], [8.183, 10.41, 20.962], [9.89, 1.22, 22.805], [1.146, 5.122, 20.898], [2.931, 9.868, 18.748], [4.926, 1.608, 17.486], [3.239, 7.161, 19.741], [4.638, 9.228, 24.563], [4.641, 6.788, 24.628], [2.743, 1.966, 18.786], [6.388, 9.192, 22.609], [4.639, 3.975, 24.574], [9.891, 6.466, 22.803], [4.639, 1.533, 24.62], [9.891, 9.194, 22.607], [6.392, 7.938, 24.195], [6.128, 5.322, 15.926], [4.604, 9.96, 20.856], [2.891, 9.189, 22.609], [9.388, 3.601, 16.95], [1.342, 3.404, 14.69], [4.966, 3.692, 15.992], [6.468, 0.002, 18.989], [1.14, 5.349, 23.104], [9.891, 7.936, 24.19], [1.142, 3.975, 24.576], [1.14, 1.532, 24.622], [4.768, 5.136, 21.04], [2.891, 7.938, 24.196], [2.89, 1.215, 22.804], [0.75, 9.657, 16.321], [6.576, 9.104, 20.492], [9.891, 2.682, 24.203], [6.39, 2.681, 24.201], [0.852, 7.96, 19.975], [3.486, 3.096, 17.278], [8.139, 3.974, 24.577], [10.188, 2.505, 18.542], [2.889, 3.939, 22.62], [8.37, 7.956, 19.987], [1.859, 7.18, 15.046], [4.639, 0.099, 23.089], [1.136, 6.787, 24.625], [6.39, 1.216, 22.807], [8.302, 1.081, 19.011], [3.0, 5.301, 20.177], [8.14, 1.532, 24.624], [2.617, 8.902, 20.484], [1.154, 10.323, 20.994], [8.202, 1.72, 17.132], [5.938, 7.591, 19.44], [1.139, 9.227, 24.562], [4.412, 0.908, 19.306], [8.14, 0.102, 23.09], [2.064, 2.26, 16.1], [6.814, 8.887, 12.245], [7.462, 6.316, 18.949], [2.89, 2.681, 24.199], [5.998, 10.27, 15.273], [1.537, 9.243, 14.518], [7.057, 6.776, 16.993], [1.153, 0.65, 17.897], [0.822, 6.917, 17.504], [9.803, 4.019, 20.287], [0.514, 4.534, 16.134], [9.236, 5.146, 18.334], [2.928, 4.694, 18.31], [5.602, 6.642, 12.31], [2.808, 4.75, 14.293], [4.942, 8.57, 17.14], [6.453, 1.946, 15.888], [3.868, 7.089, 13.397], [1.957, 2.408, 12.863], [7.401, 5.036, 10.968], [3.375, 9.959, 15.197], [5.02, 2.352, 20.415], [5.092, 3.386, 13.137]]}, "structure_after_r2SCAN": {"cell_angstrom": [10.5, 10.5, 30.0], "elements": "O O Si O Si O O O O O Si Si O O O O O O O Si O O Si O O O O O Si O O O O Si O Si O Si O O Si O O O Si O O O Si O Si Si Si Si Si O O O O O O O O O Si Si Si Si O Si O Si Hf O O O Hf Hf O O O O O O Hf Hf O O O O O O O O O O O O O O O Hf Hf O O Hf Hf O O Hf Hf O O O Hf O O Hf Hf Hf O Hf O O O O O Hf O O Hf Hf O Hf O O O O Hf Hf O O Hf Hf O Gd O Gd Ra Gd O O O Gd O Ra Gd O O O O O Gd", "tags": "0001001101111000001110110011010100000101011001001011111111001111100000001122122121212221211112212222221121111222212211221121211222112111121211121111111111111111111", "positions_angstrom": [[3.497, 2.172, 6.47], [4.709, 10.22, 8.797], [0.591, 2.062, 8.832], [7.529, 2.592, 9.689], [2.102, 1.363, 6.48], [1.678, 7.81, 5.372], [0.842, 2.193, 10.408], [6.403, 4.53, 18.632], [9.574, 1.588, 8.488], [8.862, 0.295, 10.523], [6.624, 3.94, 10.004], [8.84, 5.42, 11.713], [5.465, 3.538, 11.035], [1.025, 2.388, 5.814], [9.637, 4.157, 6.563], [4.038, 8.484, 6.024], [7.383, 0.137, 8.439], [5.687, 0.768, 6.63], [4.315, 5.981, 10.718], [3.314, 6.238, 14.623], [4.358, 6.226, 15.882], [10.448, 8.305, 9.105], [4.581, 1.028, 9.799], [9.906, 6.013, 10.614], [1.365, 6.654, 7.752], [8.922, 6.267, 8.183], [8.232, 7.945, 10.259], [2.343, 7.8, 10.024], [2.509, 8.99, 6.13], [0.973, 0.129, 11.833], [2.26, 10.498, 5.605], [3.22, 1.175, 10.662], [4.19, 7.248, 8.4], [8.236, 1.189, 9.307], [9.948, 6.637, 5.837], [6.011, 10.142, 7.771], [7.526, 5.428, 6.143], [3.904, 7.31, 9.983], [5.747, 3.474, 6.544], [9.894, 2.754, 14.732], [4.978, 2.168, 7.084], [8.368, 6.788, 12.565], [9.321, 4.192, 12.63], [4.911, 2.234, 8.727], [9.001, 5.64, 6.691], [9.467, 9.229, 12.43], [5.216, 6.1, 6.505], [1.629, 1.094, 8.028], [8.86, 2.801, 13.466], [0.963, 3.523, 8.192], [4.712, -0.052, 14.398], [9.397, 7.102, 9.469], [5.473, 9.624, 11.648], [1.849, 1.52, 11.5], [8.297, 8.273, 11.853], [6.123, 5.216, 13.914], [4.652, 1.542, 14.211], [7.284, 2.622, 13.657], [6.573, 4.87, 8.597], [2.074, 9.091, 7.682], [4.504, 9.814, 12.885], [5.727, 0.547, 10.902], [9.417, 1.497, 12.662], [4.867, 8.445, 10.724], [9.818, 0.226, 11.819], [6.244, 4.941, 6.99], [4.938, 7.596, 7.032], [1.471, 7.997, 8.678], [6.199, 8.6, 7.304], [1.042, 6.544, 6.153], [1.518, 5.007, 5.87], [0.704, 3.779, 6.589], [10.044, 8.998, 20.456], [7.772, 3.951, 16.029], [6.534, 6.206, 22.74], [10.034, 3.683, 22.55], [6.471, 3.642, 20.44], [8.284, 5.091, 23.032], [8.28, 8.97, 24.486], [9.924, 10.178, 18.82], [6.534, 3.682, 22.548], [8.097, 5.038, 20.79], [3.034, 6.206, 22.742], [8.133, 2.441, 20.107], [4.783, 5.092, 23.032], [1.282, -0.157, 23.018], [8.287, 6.531, 24.552], [8.29, 10.203, 20.905], [10.033, 0.963, 22.732], [1.322, 4.935, 20.842], [3.089, 9.725, 18.708], [5.09, 1.468, 17.434], [3.339, 6.983, 19.699], [4.781, 8.971, 24.49], [4.784, 6.53, 24.555], [2.928, 1.836, 18.756], [6.531, 8.934, 22.537], [4.782, 3.717, 24.501], [10.034, 6.208, 22.73], [4.781, 1.275, 24.547], [10.034, 8.937, 22.535], [6.534, 7.681, 24.123], [6.239, 5.196, 15.936], [4.745, 9.784, 20.802], [3.034, 8.932, 22.536], [9.501, 3.493, 16.912], [1.436, 3.343, 14.689], [5.071, 3.552, 15.878], [6.585, -0.23, 18.91], [1.282, 5.091, 23.031], [10.034, 7.679, 24.117], [1.284, 3.717, 24.503], [1.283, 1.275, 24.549], [4.916, 4.912, 20.973], [3.034, 7.68, 24.123], [3.032, 0.958, 22.731], [0.848, 9.574, 16.253], [6.693, 8.892, 20.443], [10.033, 2.424, 24.13], [6.533, 2.424, 24.129], [0.972, 7.818, 19.907], [3.649, 2.936, 17.242], [8.282, 3.717, 24.505], [10.392, 2.414, 18.419], [3.032, 3.682, 22.547], [8.501, 7.78, 19.903], [1.958, 7.053, 15.005], [4.782, -0.158, 23.016], [1.278, 6.53, 24.552], [6.533, 0.958, 22.734], [8.347, 0.878, 18.96], [3.162, 5.123, 20.124], [8.283, 1.275, 24.551], [2.744, 8.734, 20.413], [1.282, 10.136, 20.929], [8.316, 1.615, 17.128], [6.058, 7.375, 19.435], [1.282, 8.97, 24.489], [4.556, 0.74, 19.252], [8.283, -0.155, 23.017], [2.196, 2.189, 16.05], [6.831, 8.87, 12.219], [7.587, 6.147, 18.9], [3.033, 2.424, 24.126], [6.128, 10.142, 15.1], [1.637, 9.12, 14.447], [7.164, 6.641, 16.976], [1.276, 0.519, 17.877], [1.037, 6.726, 17.504], [9.976, 3.844, 20.206], [0.617, 4.446, 16.087], [9.35, 5.008, 18.272], [3.095, 4.542, 18.249], [5.702, 6.562, 12.273], [2.939, 4.653, 14.221], [5.122, 8.479, 17.101], [6.604, 1.803, 15.789], [3.97, 7.014, 13.374], [2.026, 2.374, 12.834], [7.479, 5.036, 10.932], [3.486, 9.821, 15.224], [5.226, 2.138, 20.36], [5.002, 3.375, 13.227]]}, "run_times": ["melt and quench of 2 cells with the learned potential PET-MAD, 64 runs (163 atoms): 2,218 to 5,334 s each on 4 vCPUs (AMD EPYC, Intel Xeon).", "r²SCAN relaxation in VASP, 128 runs (163 atoms): 1,166 to 4,806 s each on 16 vCPUs (AMD EPYC, Intel Xeon).", "HSE06 single point in VASP, 4 runs (163 atoms): 1,309 to 2,585 s each on 16 vCPUs (AMD EPYC, Intel Xeon)."]}